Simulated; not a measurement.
{"formula": "LiTa3O8", "space_group": "C2/c", "property": "Raman spectrum", "method": {"name": "harmonic modes at Γ, from force constants, Born charges and Raman tensors by perturbation theory in r²SCAN, with Placzek's formula for a powder's areas at 532 nm and 300 K, off resonance", "program": "The DFT code, with our own scripts for the modes, their symmetries and their areas", "known_error": "In our tests on 40 insulators, half of 110 measured Raman lines were met within 1.4%, and nine in ten within 7%; the line of largest area was the one that is measured strongest in 8 of 10 crystals (whose spectra we took from memory), and no efficiency was set against a measured one."}, "notes": ["Strongest means of largest area. Widths aren't calculated, and a narrow line may stand taller.", "Only a few kinds of bond are examined in naming a mode's motion, so it may also stretch others.", "The values leave out spin–orbit coupling.", "The remaining notes are on the crystal's structure and ground state.", "In a wide-gap oxide of Ti, V, Nb, Ta, Mo or W, the gap in r²SCAN is typically 0 to 15% below the measured edge of absorption, by our tests."], "caution": "The crystal's structure or ground state is in some doubt; see the notes after the results.", "values": {"lines_allowed_by_symmetry": 36, "strongest_line_cm-1": 562, "strongest_line_percent_of_area": 25, "strongest_line_efficiency_1e-9_per_cm_per_sr": 370, "total_efficiency_1e-9_per_cm_per_sr": 1500, "lines": [{"frequency_cm-1": 63, "symmetry": "Bg", "area_percent_of_strongest": 4, "kinetic_energy_and_motion": "Ta 94%"}, {"frequency_cm-1": 76, "symmetry": "Ag", "area_percent_of_strongest": 19, "kinetic_energy_and_motion": "Ta 92%"}, {"frequency_cm-1": 100, "symmetry": "Bg", "area_percent_of_strongest": 7, "kinetic_energy_and_motion": "Ta 94%"}, {"frequency_cm-1": 101, "symmetry": "Ag", "area_percent_of_strongest": 11, "kinetic_energy_and_motion": "Ta 86%"}, {"frequency_cm-1": 132, "symmetry": "Ag", "area_percent_of_strongest": 30, "kinetic_energy_and_motion": "Ta 81%"}, {"frequency_cm-1": 132, "symmetry": "Bg", "area_percent_of_strongest": 2, "kinetic_energy_and_motion": "Ta 83%, O 15%"}, {"frequency_cm-1": 176, "symmetry": "Bg", "area_percent_of_strongest": 5, "kinetic_energy_and_motion": "Ta 76%, O 22%"}, {"frequency_cm-1": 177, "symmetry": "Ag", "area_percent_of_strongest": 7, "kinetic_energy_and_motion": "Ta 51%, O 26%, Li 23%"}, {"frequency_cm-1": 181, "symmetry": "Bg", "area_percent_of_strongest": "<1", "kinetic_energy_and_motion": "Ta 68%, O 29%"}, {"frequency_cm-1": 193, "symmetry": "Bg", "area_percent_of_strongest": 1, "kinetic_energy_and_motion": "O 94%"}, {"frequency_cm-1": 204, "symmetry": "Ag", "area_percent_of_strongest": 14, "kinetic_energy_and_motion": "Li 55%, O 25%, Ta 20%"}, {"frequency_cm-1": 249, "symmetry": "Bg", "area_percent_of_strongest": 1, "kinetic_energy_and_motion": "Li 83%"}, {"frequency_cm-1": 261, "symmetry": "Ag", "area_percent_of_strongest": 12, "kinetic_energy_and_motion": "O 80%, Ta 15%"}, {"frequency_cm-1": 283, "symmetry": "Ag", "area_percent_of_strongest": 18, "kinetic_energy_and_motion": "O 94%"}, {"frequency_cm-1": 285, "symmetry": "Bg", "area_percent_of_strongest": 7, "kinetic_energy_and_motion": "O 56%, Li 31%"}, {"frequency_cm-1": 295, "symmetry": "Bg", "area_percent_of_strongest": 1, "kinetic_energy_and_motion": "O 85%"}, {"frequency_cm-1": 329, "symmetry": "Bg", "area_percent_of_strongest": 6, "kinetic_energy_and_motion": "Li 51%, O 39%"}, {"frequency_cm-1": 341, "symmetry": "Ag", "area_percent_of_strongest": 18, "kinetic_energy_and_motion": "O 86%"}, {"frequency_cm-1": 376, "symmetry": "Bg", "area_percent_of_strongest": 3, "kinetic_energy_and_motion": "O 97%"}, {"frequency_cm-1": 383, "symmetry": "Ag", "area_percent_of_strongest": 18, "kinetic_energy_and_motion": "O 98%"}, {"frequency_cm-1": 400, "symmetry": "Bg", "area_percent_of_strongest": 3, "kinetic_energy_and_motion": "O 98%"}, {"frequency_cm-1": 417, "symmetry": "Ag", "area_percent_of_strongest": 11, "kinetic_energy_and_motion": "O 92%"}, {"frequency_cm-1": 424, "symmetry": "Bg", "area_percent_of_strongest": 1, "kinetic_energy_and_motion": "O 76%"}, {"frequency_cm-1": 433, "symmetry": "Ag", "area_percent_of_strongest": 6, "kinetic_energy_and_motion": "O 90%"}, {"frequency_cm-1": 443, "symmetry": "Bg", "area_percent_of_strongest": 4, "kinetic_energy_and_motion": "O 98%"}, {"frequency_cm-1": 466, "symmetry": "Ag", "area_percent_of_strongest": 11, "kinetic_energy_and_motion": "O 92%"}, {"frequency_cm-1": 479, "symmetry": "Bg", "area_percent_of_strongest": 3, "kinetic_energy_and_motion": "O 81%, Ta 15%; stretches Ta–O"}, {"frequency_cm-1": 529, "symmetry": "Ag", "area_percent_of_strongest": 11, "kinetic_energy_and_motion": "O 98%; stretches Ta–O"}, {"frequency_cm-1": 562, "symmetry": "Ag", "area_percent_of_strongest": 100, "kinetic_energy_and_motion": "O 97%; stretches Ta–O"}, {"frequency_cm-1": 580, "symmetry": "Bg", "area_percent_of_strongest": 2, "kinetic_energy_and_motion": "O 98%; stretches Ta–O"}, {"frequency_cm-1": 626, "symmetry": "Bg", "area_percent_of_strongest": 6, "kinetic_energy_and_motion": "O 97%; stretches Ta–O"}, {"frequency_cm-1": 650, "symmetry": "Ag", "area_percent_of_strongest": 6, "kinetic_energy_and_motion": "O 95%; stretches Ta–O"}, {"frequency_cm-1": 680, "symmetry": "Ag", "area_percent_of_strongest": 35, "kinetic_energy_and_motion": "O 94%; stretches Ta–O"}, {"frequency_cm-1": 693, "symmetry": "Bg", "area_percent_of_strongest": 17, "kinetic_energy_and_motion": "O 92%; stretches Ta–O"}, {"frequency_cm-1": 832, "symmetry": "Bg", "area_percent_of_strongest": 3, "kinetic_energy_and_motion": "O 99%; stretches Ta–O"}, {"frequency_cm-1": 913, "symmetry": "Ag", "area_percent_of_strongest": 4, "kinetic_energy_and_motion": "O 98%; stretches Ta–O"}], "optical_modes_by_where_symmetry_allows_them": {"Raman": "17Ag + 19Bg", "infrared": "16Au + 17Bu"}, "mean_electronic_permittivity": 4.72}, "structure": {"cell": {"a": 9.429, "b": 11.566, "c": 5.045, "beta": 90.94}, "sites": [["Li", "4e", 0, 0.1572, 0.25], ["Ta", "4e", 0, 0.6692, 0.25], ["Ta", "8f", 0.2406, 0.0868, 0.7463], ["O", "8f", 0.1166, 0.3219, 0.0754], ["O", "8f", 0.1167, 0.1969, 0.6048], ["O", "8f", 0.1325, 0.4365, 0.5817], ["O", "8f", 0.1461, 0.0491, 0.064]], "relaxed_in": "r²SCAN", "starting_structure": "a measured one from the Crystallography Open Database"}, "ground_state": {"method": "r²SCAN", "program": "dft", "energy_above_hull_meV_per_atom": 0, "magnetic_order": "none"}, "notes_on_the_results": {"notes": ["In the vibration at 562 cm⁻¹, with the largest move of an atom taken as 0.1 Å, the first-order changes of length include −0.09 to +0.10 Å for Ta–O (1.86 to 2.08 Å long, and changing most at 1.95) and −0.05 to −0.02 Å for Li–O (2.09 to 2.38 Å long, and changing most at 2.14).", "For the three strongest lines, the sites with at least 15% of the kinetic energy are: O3 (57%) and O2 (16%) in the Ag line at 562 cm⁻¹; O4 (46%) and O1 (31%) in the Ag line at 680 cm⁻¹; Ta2 (74%) in the Ag line at 132 cm⁻¹. An element's sites are numbered in the structure's order.", "A separate calculation of its harmonic spectrum, by frozen waves, found no imaginary mode at its own wavevectors.", "The remaining notes are on the crystal's structure and ground state.", "The crystal's relaxation moved far from the starting structure."]}, "run_times": {"this_property": ["r²SCAN DFPT Γ-point phonons, permittivity and Born charges with their ground state (24 atoms, 36 k-points, further k-points of its own for the field's response): 46 s on 16 vCPUs (AMD EPYC).", "r²SCAN DFPT Raman tensors and χ⁽²⁾ with their ground state (24 atoms, 3×3×3 k-mesh, 45-point k-mesh for the density and further k-points of its own for the field's response): 81 s on 16 vCPUs (AMD EPYC).", "Together these used 34 vCPU-minutes."]}}